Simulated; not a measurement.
{"formula": "BaVS3", "space_group": "Cmc2_1", "property": "lattice thermal conductivity", "of": {"temperature_K": 300}, "method": {"name": "harmonic phonons by finite displacements in r²SCAN", "program": "Our DFT code for the forces and phonopy 4.13 for the interpolation, with our own scripts for the force constants and sums", "known_error": "In our tests of r²SCAN, 11 of 136 crystals with a measured structure had an imaginary mode, and in 7 crystals whose lowest mode was at 20i to 73i cm⁻¹, VASP's lay within 9 cm⁻¹ of it."}, "notes": ["Its magnetic state has less symmetry than its space group, as has any distortion that comes with it, which can split modes, and where it makes two kinds of one named point, the softer is listed.", "Wavevectors q are in the reciprocal axes of the conventional cell.", "The remaining notes are on the crystal's structure and ground state.", "r²SCAN can choose the wrong magnetic order, or give one to a crystal that really has none."], "caution": "The crystal's structure or ground state is in some doubt; see the notes after the results.", "structure": {"cell": {"a": 6.791, "b": 11.896, "c": 5.778}, "sites": [["Ba", "4a", 0, 0.1653, 0], ["V", "4a", 0, 0.4595, 0.3005], ["S", "4a", 0, 0.3039, 0.4879], ["S", "8b", 0.2332, 0.4354, 1.0026]], "relaxed_in": "r²SCAN", "starting_structure": "a measured one from the Crystallography Open Database"}, "values": {"conductivity_W_per_m_K": null}, "ground_state": {"method": "r²SCAN", "program": "our DFT code", "energy_above_hull_meV_per_atom": 15, "magnetic_order": "antiferromagnetic", "kind_of_order_is_decided_in_this_method": false}, "notes_on_the_results": {"notes": ["No conductivity was calculated, since the Boltzmann equation needs every phonon to be real.", "There are imaginary modes at 3 of the 8 wavevectors that were calculated. The lowest calculated mode is 27i cm⁻¹ at q = (1/2, 1/2, 0). It has 49% of its kinetic energy on S, 27% on V and 24% on Ba, and moves the atoms mostly along c. So the crystal would distort at 0 K, unless zero-point motion prevents it. Heat can make such a structure stable, which harmonic phonons can't show.", "The remaining notes are on the crystal's structure and ground state.", "Its volume ends 7% larger than in the measured structure from which it began, which is beyond the usual error.", "The magnetic order is undecided, since the lowest states are too close to rank with confidence.", "The gap depends on the order: in r²SCAN and on the same k-points, another state, with a net moment of 1.0 μB per formula unit, has a gap that is 0.05 eV narrower.", "Without a U, the gap in r²SCAN of a compound with moments on an open d shell can be several times too narrow."]}, "run_times": {"this_property": ["Our DFT code, r²SCAN single point, 136 runs (spin-polarised): from 34 s (20 atoms, 128 k-points) to 2.7 min (40 atoms, 64 k-points) on 16 vCPUs (AMD EPYC), summing to 2.7 h.", "Our DFT code, PBEsol+U single point, 6 runs (20 atoms, spin-polarised): from 14 s (18 k-points, light settings) to 23 s (24 k-points) on 4 vCPUs (AMD EPYC), summing to 1.7 min.", "Our DFT code, PBEsol+U single point, 2 runs (20 atoms, spin-polarised): 17 s (100 k-points) and 20 s (128 k-points) on 16 vCPUs (AMD EPYC).", "Our DFT code, PBEsol+U search for the lowest filling of the orbitals, 2 runs (20 atoms, 8 k-points, spin-polarised, light settings): 13 to 17 s each on 4 vCPUs (AMD EPYC).", "Our DFT code, PBEsol+U relaxation, 2 runs (20 atoms, spin-polarised): 19 s (24 k-points, 10 steps) and 19 s (48 k-points, 2 steps) on 16 vCPUs (AMD EPYC).", "Our DFT code, PBEsol+U single point with band energies, 2 runs (20 atoms, 100 k-points, spin-polarised): 23 s (bands at 15 k-points) and 48 s (bands at 83 k-points) on 16 vCPUs (AMD EPYC).", "Our DFT code, PBEsol+U DFPT permittivity and Born charges with their ground state (20 atoms, 100 k-points, 720-point k-mesh for the field's response in a reduced basis, spin-polarised): 15 min on 32 vCPUs (AMD EPYC).", "phonopy, phonon spectrum and thermal properties from given force constants (10 atoms): 2 s on 4 vCPUs (AMD EPYC).", "phonopy, phonon density of states from given force constants (10 atoms): 2 s on 4 vCPUs (AMD EPYC).", "Together these used 52 vCPU-hours."]}}